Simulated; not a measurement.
{"material": "amorphous Ti₀.₉B₀.₁O₁.₉₅ on 4H-SiC", "family": "amorphous insulators on GaN and silicon carbide", "design": {"channel": "4H-SiC", "host": "Ti", "guest": "B", "share": 0.1, "nitrogen": 0}, "what": "one periodic stack of amorphous Ti₀.₉B₀.₁O₁.₉₅ and 4H-SiC(0001), with two interfaces", "formula": "Ti31B4C120H24O80Si120", "method": "Quenched from the melt with the learned potential PET-MAD, and partly relaxed in r²SCAN with the channel's inner planes held. The barriers use this stack's line-up, HSE06 edges for the channel, and dielectric-dependent PBE0 edges for the vibrating glass. The channel is two mirrored halves, whose backs are capped with hydrogen and face each other across a gap.", "check_against_measurements": {"summary": "Barriers for holes were compared with 18 photoemission values from three groups, mostly of simple oxides on GaN. A change of insulator within one group's values was 0.63 eV off, against 1.03 eV for predicting no change, but among the metal oxides alone it was hardly better than predicting no change. Barriers for electrons failed the same check (1.6 eV off, no better than no change), and oxynitrides, the interface's own dipole and the other properties are unchecked.", "properties": {"barrier for holes": {"bar": "missed, with an error in a change of 0.63 eV, where 0.5 was allowed and predicting no change gives 1.03", "least_change_taken_as_resolved": "0.65 eV"}}, "failed": {"barrier for electrons": "an error in a change of 1.63 eV, against a bar of 0.50 and 1.60 for predicting no change"}}, "known_limit": "Against 12 measured cases on GaN and SiC, ten of this method's conduction edges were within about 0.8 eV, as often high as low. MgO's was about 3 eV too low, and that of an oxide of Al and Ti 1.5 eV too high. So a change in the barrier for electrons between insulators was no better than predicting none.", "caveats": ["By our own rule, a cell is partly crystallised if its cations' strongest Bragg peak is over half a perfect crystal's. Glassy ones have 0.15 to 0.4 of it, and some lie between.", "The hybrid's gaps of these glasses can miss those of real films by about 2 eV either way. Silica's is 9.9 eV against a measured 8.9 (Afanas'ev and Stesmans, 2000), and MgO's barriers on GaN are 2.3 eV for holes and 0.1 for electrons, against a measured 1.2 and 2.8 (Supardan and colleagues, 2019)."], "quench_ps": 13.8, "partly_crystallised": false, "strongest_bragg_peak_of_the_cations": 0.27, "barriers_ev": {"electrons": -0.117, "holes": 1.647}, "r2scan_gap_at_one_k_point_ev": 2.084, "largest_force_left_ev_angstrom": 0.12, "structure_from_learned_potential": {"lattice_angstrom": [[9.228, 5.328, 0.0], [-9.228, 5.328, 0.0], [0.0, 0.0, 45.376]], "sites_fractional": [["Si", 0.0015, 0.5004, 0.6045], ["Si", 0.1696, 0.8368, 0.6049], ["Si", 0.9971, 0.0017, 0.603], ["Si", 0.1677, 0.3378, 0.6031], ["Si", 0.3337, 0.6675, 0.6036], ["Si", 0.3273, 0.1633, 0.6058], ["Si", 0.502, 0.5091, 0.6051], ["Si", 0.674, 0.8392, 0.6032], ["Si", 0.4985, 0.0002, 0.6041], ["Si", 0.6678, 0.3352, 0.6051], ["Si", 0.8341, 0.6682, 0.6028], ["Si", 0.8339, 0.1741, 0.6039], ["C", 0.1671, 0.669, 0.5907], ["C", 0.3337, 0.0023, 0.59], ["C", 0.1652, 0.168, 0.5906], ["C", 0.335, 0.5031, 0.5896], ["C", 0.5028, 0.8342, 0.5908], ["C", 0.4981, 0.3354, 0.5932], ["C", 0.6691, 0.6707, 0.5895], ["C", 0.8347, 0.0064, 0.5895], ["C", 0.6646, 0.1681, 0.5904], ["C", 0.8343, 0.5008, 0.5904], ["C", 0.0022, 0.8364, 0.5905], ["C", 0.0009, 0.3361, 0.5893], ["Si", 0.1665, 0.6669, 0.5488], ["Si", 0.3334, 0.0006, 0.5487], ["Si", 0.1664, 0.1667, 0.5487], ["Si", 0.3338, 0.5007, 0.5483], ["Si", 0.5005, 0.8333, 0.5487], ["Si", 0.4994, 0.3334, 0.5497], ["Si", 0.6667, 0.6672, 0.5483], ["Si", 0.8336, 0.0014, 0.5481], ["Si", 0.6661, 0.1669, 0.5487], ["Si", 0.8335, 0.4997, 0.5487], ["Si", 0.0008, 0.8339, 0.5486], ["Si", 0.0, 0.3338, 0.5483], ["C", 0.1667, 0.5, 0.5347], ["C", 0.3333, 0.8333, 0.5347], ["C", 0.1667, 1.0, 0.5347], ["C", 0.3333, 0.3333, 0.5347], ["C", 0.5, 0.6667, 0.5347], ["C", 0.5, 0.1667, 0.5347], ["C", 0.6667, 0.5, 0.5347], ["C", 0.8333, 0.8333, 0.5347], ["C", 0.6667, 1.0, 0.5347], ["C", 0.8333, 0.3333, 0.5347], ["C", 0.0, 0.6667, 0.5347], ["C", 0.0, 0.1667, 0.5347], ["Si", 0.1667, 0.5, 0.493], ["Si", 0.3333, 0.8333, 0.493], ["Si", 0.1667, 1.0, 0.493], ["Si", 0.3333, 0.3333, 0.493], ["Si", 0.5, 0.6667, 0.493], ["Si", 0.5, 0.1667, 0.493], ["Si", 0.6667, 0.5, 0.493], ["Si", 0.8333, 0.8333, 0.493], ["Si", 0.6667, 1.0, 0.493], ["Si", 0.8333, 0.3333, 0.493], ["Si", 0.0, 0.6667, 0.493], ["Si", 0.0, 0.1667, 0.493], ["C", 0.1667, 0.6667, 0.4791], ["C", 0.3333, 0.0, 0.4791], ["C", 0.1667, 0.1667, 0.4791], ["C", 0.3333, 0.5, 0.4791], ["C", 0.5, 0.8333, 0.4791], ["C", 0.5, 0.3333, 0.4791], ["C", 0.6667, 0.6667, 0.4791], ["C", 0.8333, 0.0, 0.4791], ["C", 0.6667, 0.1667, 0.4791], ["C", 0.8333, 0.5, 0.4791], ["C", 0.0, 0.8333, 0.4791], ["C", 0.0, 0.3333, 0.4791], ["Si", 0.1667, 0.6667, 0.4375], ["Si", 0.3333, 0.0, 0.4375], ["Si", 0.1667, 0.1667, 0.4375], ["Si", 0.3333, 0.5, 0.4375], ["Si", 0.5, 0.8333, 0.4375], ["Si", 0.5, 0.3333, 0.4375], ["Si", 0.6667, 0.6667, 0.4375], ["Si", 0.8333, 0.0, 0.4375], ["Si", 0.6667, 0.1667, 0.4375], ["Si", 0.8333, 0.5, 0.4375], ["Si", 0.0, 0.8333, 0.4375], ["Si", 0.0, 0.3333, 0.4375], ["C", 1.0, 0.5, 0.4237], ["C", 0.1667, 0.8333, 0.4237], ["C", 0.0, 0.0, 0.4237], ["C", 0.1667, 0.3333, 0.4237], ["C", 0.3333, 0.6667, 0.4237], ["C", 0.3333, 0.1667, 0.4237], ["C", 0.5, 0.5, 0.4237], ["C", 0.6667, 0.8333, 0.4237], ["C", 0.5, 1.0, 0.4237], ["C", 0.6667, 0.3333, 0.4237], ["C", 0.8333, 0.6667, 0.4237], ["C", 0.8333, 0.1667, 0.4237], ["Si", 1.0, 0.5, 0.382], ["Si", 0.1667, 0.8333, 0.382], ["Si", 0.0, 0.0, 0.382], ["Si", 0.1667, 0.3333, 0.382], ["Si", 0.3333, 0.6667, 0.382], ["Si", 0.3333, 0.1667, 0.382], ["Si", 0.5, 0.5, 0.382], ["Si", 0.6667, 0.8333, 0.382], ["Si", 0.5, 1.0, 0.382], ["Si", 0.6667, 0.3333, 0.382], ["Si", 0.8333, 0.6667, 0.382], ["Si", 0.8333, 0.1667, 0.382], ["C", 0.1667, 0.6667, 0.3681], ["C", 0.3333, 0.0, 0.3681], ["C", 0.1667, 0.1667, 0.3681], ["C", 0.3333, 0.5, 0.3681], ["C", 0.5, 0.8333, 0.3681], ["C", 0.5, 0.3333, 0.3681], ["C", 0.6667, 0.6667, 0.3681], ["C", 0.8333, 0.0, 0.3681], ["C", 0.6667, 0.1667, 0.3681], ["C", 0.8333, 0.5, 0.3681], ["C", 0.0, 0.8333, 0.3681], ["C", 0.0, 0.3333, 0.3681], ["H", 0.1667, 0.6667, 0.3445], ["H", 0.3333, 0.0, 0.3445], ["H", 0.1667, 0.1667, 0.3445], ["H", 0.3333, 0.5, 0.3445], ["H", 0.5, 0.8333, 0.3445], ["H", 0.5, 0.3333, 0.3445], ["H", 0.6667, 0.6667, 0.3445], ["H", 0.8333, 0.0, 0.3445], ["H", 0.6667, 0.1667, 0.3445], ["H", 0.8333, 0.5, 0.3445], ["H", 0.0, 0.8333, 0.3445], ["H", 0.0, 0.3333, 0.3445], ["Si", 0.0016, 0.5029, 0.0008], ["Si", 0.17, 0.8363, 0.0002], ["Si", 0.9941, 0.0009, 0.9978], ["Si", 0.1623, 0.3336, 0.9998], ["Si", 0.3284, 0.6651, 0.0003], ["Si", 0.3336, 0.1715, 0.0005], ["Si", 0.4988, 0.502, 0.9999], ["Si", 0.6613, 0.8305, 0.0003], ["Si", 0.5011, 0.0046, 0.9999], ["Si", 0.6619, 0.334, 1.0], ["Si", 0.8303, 0.6643, 0.9986], ["Si", 0.8291, 0.1724, 0.0001], ["C", 0.165, 0.6684, 0.0149], ["C", 0.334, 0.0038, 0.0137], ["C", 0.1621, 0.1657, 0.0129], ["C", 0.3311, 0.4993, 0.0135], ["C", 0.4964, 0.8341, 0.0134], ["C", 0.4993, 0.337, 0.0147], ["C", 0.6664, 0.6669, 0.014], ["C", 0.8292, 0.002, 0.0126], ["C", 0.6643, 0.1697, 0.0146], ["C", 0.8321, 0.5, 0.0132], ["C", 0.9983, 0.8346, 0.0117], ["C", 0.998, 0.3348, 0.0145], ["Si", 0.1663, 0.6669, 0.0559], ["Si", 0.3337, 0.0007, 0.0554], ["Si", 0.1654, 0.1662, 0.055], ["Si", 0.333, 0.4996, 0.0553], ["Si", 0.4993, 0.8335, 0.0552], ["Si", 0.5002, 0.3342, 0.0557], ["Si", 0.6668, 0.6664, 0.0554], ["Si", 0.8328, 0.0005, 0.0549], ["Si", 0.6663, 0.1673, 0.0557], ["Si", 0.833, 0.5, 0.0552], ["Si", 0.9995, 0.8336, 0.0546], ["Si", 0.9997, 0.3336, 0.0557], ["C", 0.1667, 0.5, 0.0692], ["C", 0.3333, 0.8333, 0.0692], ["C", 0.1667, 1.0, 0.0692], ["C", 0.3333, 0.3333, 0.0692], ["C", 0.5, 0.6667, 0.0692], ["C", 0.5, 0.1667, 0.0692], ["C", 0.6667, 0.5, 0.0692], ["C", 0.8333, 0.8333, 0.0692], ["C", 0.6667, 1.0, 0.0692], ["C", 0.8333, 0.3333, 0.0692], ["C", 0.0, 0.6667, 0.0692], ["C", 0.0, 0.1667, 0.0692], ["Si", 0.1667, 0.5, 0.111], ["Si", 0.3333, 0.8333, 0.111], ["Si", 0.1667, 1.0, 0.111], ["Si", 0.3333, 0.3333, 0.111], ["Si", 0.5, 0.6667, 0.111], ["Si", 0.5, 0.1667, 0.111], ["Si", 0.6667, 0.5, 0.111], ["Si", 0.8333, 0.8333, 0.111], ["Si", 0.6667, 1.0, 0.111], ["Si", 0.8333, 0.3333, 0.111], ["Si", 0.0, 0.6667, 0.111], ["Si", 0.0, 0.1667, 0.111], ["C", 0.1667, 0.6667, 0.1249], ["C", 0.3333, 0.0, 0.1249], ["C", 0.1667, 0.1667, 0.1249], ["C", 0.3333, 0.5, 0.1249], ["C", 0.5, 0.8333, 0.1249], ["C", 0.5, 0.3333, 0.1249], ["C", 0.6667, 0.6667, 0.1249], ["C", 0.8333, 0.0, 0.1249], ["C", 0.6667, 0.1667, 0.1249], ["C", 0.8333, 0.5, 0.1249], ["C", 0.0, 0.8333, 0.1249], ["C", 0.0, 0.3333, 0.1249], ["Si", 0.1667, 0.6667, 0.1665], ["Si", 0.3333, 0.0, 0.1665], ["Si", 0.1667, 0.1667, 0.1665], ["Si", 0.3333, 0.5, 0.1665], ["Si", 0.5, 0.8333, 0.1665], ["Si", 0.5, 0.3333, 0.1665], ["Si", 0.6667, 0.6667, 0.1665], ["Si", 0.8333, 0.0, 0.1665], ["Si", 0.6667, 0.1667, 0.1665], ["Si", 0.8333, 0.5, 0.1665], ["Si", 0.0, 0.8333, 0.1665], ["Si", 0.0, 0.3333, 0.1665], ["C", 1.0, 0.5, 0.1802], ["C", 0.1667, 0.8333, 0.1802], ["C", 0.0, 0.0, 0.1802], ["C", 0.1667, 0.3333, 0.1802], ["C", 0.3333, 0.6667, 0.1802], ["C", 0.3333, 0.1667, 0.1802], ["C", 0.5, 0.5, 0.1802], ["C", 0.6667, 0.8333, 0.1802], ["C", 0.5, 1.0, 0.1802], ["C", 0.6667, 0.3333, 0.1802], ["C", 0.8333, 0.6667, 0.1802], ["C", 0.8333, 0.1667, 0.1802], ["Si", 1.0, 0.5, 0.222], ["Si", 0.1667, 0.8333, 0.222], ["Si", 0.0, 0.0, 0.222], ["Si", 0.1667, 0.3333, 0.222], ["Si", 0.3333, 0.6667, 0.222], ["Si", 0.3333, 0.1667, 0.222], ["Si", 0.5, 0.5, 0.222], ["Si", 0.6667, 0.8333, 0.222], ["Si", 0.5, 1.0, 0.222], ["Si", 0.6667, 0.3333, 0.222], ["Si", 0.8333, 0.6667, 0.222], ["Si", 0.8333, 0.1667, 0.222], ["C", 0.1667, 0.6667, 0.2359], ["C", 0.3333, 0.0, 0.2359], ["C", 0.1667, 0.1667, 0.2359], ["C", 0.3333, 0.5, 0.2359], ["C", 0.5, 0.8333, 0.2359], ["C", 0.5, 0.3333, 0.2359], ["C", 0.6667, 0.6667, 0.2359], ["C", 0.8333, 0.0, 0.2359], ["C", 0.6667, 0.1667, 0.2359], ["C", 0.8333, 0.5, 0.2359], ["C", 0.0, 0.8333, 0.2359], ["C", 0.0, 0.3333, 0.2359], ["H", 0.1667, 0.6667, 0.2594], ["H", 0.3333, 0.0, 0.2594], ["H", 0.1667, 0.1667, 0.2594], ["H", 0.3333, 0.5, 0.2594], ["H", 0.5, 0.8333, 0.2594], ["H", 0.5, 0.3333, 0.2594], ["H", 0.6667, 0.6667, 0.2594], ["H", 0.8333, 0.0, 0.2594], ["H", 0.6667, 0.1667, 0.2594], ["H", 0.8333, 0.5, 0.2594], ["H", 0.0, 0.8333, 0.2594], ["H", 0.0, 0.3333, 0.2594], ["O", 0.8327, 0.1895, 0.6396], ["O", 0.5757, 0.4865, 0.743], ["O", 0.2919, 0.1146, 0.8526], ["O", 0.3289, 0.6658, 0.6402], ["O", 0.8248, 0.8518, 0.9223], ["O", 0.8762, 0.1876, 0.8756], ["Ti", 0.1753, 0.0005, 0.6698], ["Ti", 0.4665, 0.3349, 0.9382], ["O", 0.1703, 0.1166, 0.6981], ["Ti", 0.5072, 0.6504, 0.6729], ["O", 0.0159, 0.3354, 0.6859], ["O", 0.8184, 0.6478, 0.9624], ["Ti", 0.9134, 0.3756, 0.8776], ["O", 0.008, 0.8074, 0.688], ["O", 0.1407, 0.3325, 0.964], ["O", 0.2463, 0.3349, 0.7578], ["O", 0.7827, 0.5905, 0.8347], ["Ti", 0.6404, 0.1657, 0.9373], ["O", 0.398, 0.7183, 0.8666], ["Ti", 0.1055, 0.6646, 0.8256], ["O", 0.2908, 0.1344, 0.6413], ["O", 0.6242, 0.8106, 0.7433], ["O", 0.7304, 0.354, 0.8687], ["B", 0.9093, 0.9833, 0.9354], ["O", 0.8405, 0.6363, 0.8907], ["Ti", 0.2021, 0.7054, 0.9401], ["O", 0.8233, 0.3642, 0.921], ["O", 0.8602, 0.5208, 0.6881], ["O", 0.7068, 0.8586, 0.6398], ["O", 0.7231, 0.3362, 0.7667], ["Ti", 0.3151, 0.9904, 0.7332], ["O", 0.6474, 0.8071, 0.9648], ["O", 0.0752, 0.4299, 0.908], ["O", 0.666, 0.6669, 0.6937], ["O", 0.982, 0.6234, 0.7901], ["O", 0.4446, 0.9545, 0.749], ["O", 0.3253, 0.6241, 0.7593], ["O", 0.1546, 0.7922, 0.7403], ["O", 0.9925, 0.5038, 0.734], ["O", 0.5169, 0.8261, 0.8019], ["Ti", 0.0031, 0.344, 0.9416], ["Ti", 0.8874, 0.158, 0.702], ["O", 0.3471, 0.1959, 0.9653], ["O", 0.6488, 0.3296, 0.9636], ["O", 0.4863, 0.3949, 0.8584], ["Ti", 0.8357, 0.5465, 0.929], ["O", 0.6911, 0.065, 0.9116], ["B", 0.4196, 0.734, 0.8961], ["O", 0.4716, 0.2978, 0.7981], ["O", 0.9458, 0.8895, 0.7982], ["O", 0.5034, 0.5045, 0.9635], ["O", 0.1775, 0.3572, 0.6387], ["O", 0.0035, 0.4883, 0.8473], ["Ti", 0.7792, 0.7467, 0.8216], ["Ti", 0.4767, 0.8085, 0.7628], ["O", 0.5241, 0.0271, 0.9641], ["O", 0.3363, 0.5123, 0.6875], ["Ti", 0.1533, 0.1659, 0.7378], ["Ti", 0.6799, 0.4874, 0.8672], ["O", 0.1819, 0.8464, 0.6409], ["Ti", 0.1143, 0.9929, 0.8267], ["O", 0.9737, 0.9903, 0.64], ["O", 0.2473, 0.6405, 0.8144], ["O", 0.0034, 0.4856, 0.6406], ["O", 0.6332, 0.5009, 0.9179], ["O", 0.326, 0.2845, 0.9111], ["O", 0.6878, 0.3381, 0.6411], ["B", 0.8267, 0.1103, 0.9008], ["O", 0.7486, 0.2065, 0.696], ["Ti", 0.3582, 0.8401, 0.6661], ["O", 0.9723, 0.1437, 0.7358], ["Ti", 0.9197, 0.4487, 0.7699], ["O", 0.4096, 0.1879, 0.7371], ["O", 0.5163, 0.7011, 0.91], ["O", 0.0319, 0.6733, 0.9198], ["O", 0.9684, 0.8904, 0.8547], ["O", 0.6786, 0.6736, 0.7876], ["O", 0.1678, 0.8717, 0.8069], ["Ti", 0.5485, 0.3261, 0.761], ["O", 0.8815, 0.73, 0.7444], ["O", 0.482, 0.979, 0.6398], ["O", 0.1834, 0.6585, 0.6863], ["O", 0.9296, 0.108, 0.9203], ["O", 0.1932, 0.8359, 0.9646], ["Ti", 0.8268, 0.6643, 0.6776], ["O", 0.135, 0.7685, 0.861], ["Ti", 0.6438, 0.6935, 0.9342], ["Ti", 0.3233, 0.1316, 0.8926], ["O", 0.8427, 0.9932, 0.6814], ["O", 0.0368, 0.3879, 0.7853], ["O", 0.4862, 0.8091, 0.6847], ["O", 0.4973, 0.1859, 0.9158], ["O", 0.3594, 0.4816, 0.8154], ["Ti", 0.3626, 0.3045, 0.8267], ["O", 0.1649, 0.9727, 0.9048], ["O", 0.8248, 0.1978, 0.9643], ["O", 0.8296, 0.6692, 0.6385], ["O", 0.3408, 0.78, 0.9123], ["O", 0.9795, 0.0017, 0.9618], ["Ti", 0.8273, 0.3345, 0.6645], ["O", 0.31, 0.9622, 0.6913], ["O", 0.0151, 0.5085, 0.964], ["O", 0.1692, 0.1757, 0.8146], ["O", 0.156, 0.0124, 0.7558], ["B", 0.839, 0.9523, 0.6535], ["Ti", 0.2334, 0.4657, 0.7824], ["Ti", 0.1764, 0.4806, 0.6667], ["O", 0.3094, 0.6549, 0.9648], ["Ti", 0.4492, 0.6853, 0.8304], ["O", 0.5125, 0.5456, 0.6401], ["Ti", 0.0513, 0.6606, 0.7103], ["Ti", 0.0285, 0.8042, 0.8851], ["O", 0.6319, 0.7327, 0.8436], ["Ti", 0.034, 0.8173, 0.7718], ["Ti", 0.6895, 0.6806, 0.748]]}, "structure_after_r2scan": {"lattice_angstrom": [[9.228, 5.328, 0.0], [-9.228, 5.328, 0.0], [0.0, 0.0, 45.376]], "sites_fractional": [["Si", 0.002, 0.4973, 0.6044], ["Si", 0.1696, 0.8343, 0.6048], ["Si", 0.9976, 0.9988, 0.6029], ["Si", 0.1687, 0.3352, 0.6027], ["Si", 0.3335, 0.6647, 0.6032], ["Si", 0.3282, 0.1608, 0.6058], ["Si", 0.5025, 0.5066, 0.6048], ["Si", 0.6742, 0.8361, 0.6032], ["Si", 0.4989, 0.9969, 0.604], ["Si", 0.6687, 0.3327, 0.6052], ["Si", 0.8348, 0.6656, 0.6028], ["Si", 0.8345, 0.1708, 0.6036], ["C", 0.1669, 0.6667, 0.5907], ["C", 0.3344, 0.0001, 0.5901], ["C", 0.1659, 0.1655, 0.5907], ["C", 0.3356, 0.5009, 0.5893], ["C", 0.5031, 0.8317, 0.5907], ["C", 0.4989, 0.3332, 0.5934], ["C", 0.6698, 0.6682, 0.5895], ["C", 0.835, 0.0038, 0.5895], ["C", 0.6648, 0.1655, 0.5905], ["C", 0.8349, 0.4986, 0.5905], ["C", 0.0024, 0.834, 0.5904], ["C", 0.0015, 0.3335, 0.5892], ["Si", 0.1662, 0.6665, 0.5488], ["Si", 0.3334, 0.0002, 0.5487], ["Si", 0.1664, 0.1662, 0.5487], ["Si", 0.3339, 0.5004, 0.5483], ["Si", 0.5007, 0.8328, 0.5487], ["Si", 0.4995, 0.3329, 0.5497], ["Si", 0.6669, 0.6668, 0.5483], ["Si", 0.8336, 0.001, 0.5481], ["Si", 0.666, 0.1664, 0.5488], ["Si", 0.8337, 0.4993, 0.5487], ["Si", 0.0008, 0.8335, 0.5486], ["Si", 0.0001, 0.3334, 0.5482], ["C", 0.1667, 0.5, 0.5347], ["C", 0.3333, 0.8333, 0.5347], ["C", 0.1667, 1.0, 0.5347], ["C", 0.3333, 0.3333, 0.5347], ["C", 0.5, 0.6667, 0.5347], ["C", 0.5, 0.1667, 0.5347], ["C", 0.6667, 0.5, 0.5347], ["C", 0.8333, 0.8333, 0.5347], ["C", 0.6667, 1.0, 0.5347], ["C", 0.8333, 0.3333, 0.5347], ["C", 0.0, 0.6667, 0.5347], ["C", 0.0, 0.1667, 0.5347], ["Si", 0.1667, 0.5, 0.493], ["Si", 0.3333, 0.8333, 0.493], ["Si", 0.1667, 1.0, 0.493], ["Si", 0.3333, 0.3333, 0.493], ["Si", 0.5, 0.6667, 0.493], ["Si", 0.5, 0.1667, 0.493], ["Si", 0.6667, 0.5, 0.493], ["Si", 0.8333, 0.8333, 0.493], ["Si", 0.6667, 1.0, 0.493], ["Si", 0.8333, 0.3333, 0.493], ["Si", 0.0, 0.6667, 0.493], ["Si", 0.0, 0.1667, 0.493], ["C", 0.1667, 0.6667, 0.4791], ["C", 0.3333, 0.0, 0.4791], ["C", 0.1667, 0.1667, 0.4791], ["C", 0.3333, 0.5, 0.4791], ["C", 0.5, 0.8333, 0.4791], ["C", 0.5, 0.3333, 0.4791], ["C", 0.6667, 0.6667, 0.4791], ["C", 0.8333, 0.0, 0.4791], ["C", 0.6667, 0.1667, 0.4791], ["C", 0.8333, 0.5, 0.4791], ["C", 0.0, 0.8333, 0.4791], ["C", 0.0, 0.3333, 0.4791], ["Si", 0.1667, 0.6667, 0.4375], ["Si", 0.3333, 0.0, 0.4375], ["Si", 0.1667, 0.1667, 0.4375], ["Si", 0.3333, 0.5, 0.4375], ["Si", 0.5, 0.8333, 0.4375], ["Si", 0.5, 0.3333, 0.4375], ["Si", 0.6667, 0.6667, 0.4375], ["Si", 0.8333, 0.0, 0.4375], ["Si", 0.6667, 0.1667, 0.4375], ["Si", 0.8333, 0.5, 0.4375], ["Si", 0.0, 0.8333, 0.4375], ["Si", 0.0, 0.3333, 0.4375], ["C", 1.0, 0.5, 0.4237], ["C", 0.1667, 0.8333, 0.4237], ["C", 0.0, 0.0, 0.4237], ["C", 0.1667, 0.3333, 0.4237], ["C", 0.3333, 0.6667, 0.4237], ["C", 0.3333, 0.1667, 0.4237], ["C", 0.5, 0.5, 0.4237], ["C", 0.6667, 0.8333, 0.4237], ["C", 0.5, 1.0, 0.4237], ["C", 0.6667, 0.3333, 0.4237], ["C", 0.8333, 0.6667, 0.4237], ["C", 0.8333, 0.1667, 0.4237], ["Si", 1.0, 0.5, 0.382], ["Si", 0.1667, 0.8333, 0.382], ["Si", 0.0, 0.0, 0.382], ["Si", 0.1667, 0.3333, 0.382], ["Si", 0.3333, 0.6667, 0.382], ["Si", 0.3333, 0.1667, 0.382], ["Si", 0.5, 0.5, 0.382], ["Si", 0.6667, 0.8333, 0.382], ["Si", 0.5, 1.0, 0.382], ["Si", 0.6667, 0.3333, 0.382], ["Si", 0.8333, 0.6667, 0.382], ["Si", 0.8333, 0.1667, 0.382], ["C", 0.1667, 0.6667, 0.3681], ["C", 0.3333, 0.0, 0.3681], ["C", 0.1667, 0.1667, 0.3681], ["C", 0.3333, 0.5, 0.3681], ["C", 0.5, 0.8333, 0.3681], ["C", 0.5, 0.3333, 0.3681], ["C", 0.6667, 0.6667, 0.3681], ["C", 0.8333, 0.0, 0.3681], ["C", 0.6667, 0.1667, 0.3681], ["C", 0.8333, 0.5, 0.3681], ["C", 0.0, 0.8333, 0.3681], ["C", 0.0, 0.3333, 0.3681], ["H", 0.1667, 0.6667, 0.3445], ["H", 0.3333, 0.0, 0.3445], ["H", 0.1667, 0.1667, 0.3445], ["H", 0.3333, 0.5, 0.3445], ["H", 0.5, 0.8333, 0.3445], ["H", 0.5, 0.3333, 0.3445], ["H", 0.6667, 0.6667, 0.3445], ["H", 0.8333, 0.0, 0.3445], ["H", 0.6667, 0.1667, 0.3445], ["H", 0.8333, 0.5, 0.3445], ["H", 0.0, 0.8333, 0.3445], ["H", 0.0, 0.3333, 0.3445], ["Si", 0.0013, 0.5003, 0.0006], ["Si", 0.1709, 0.8348, 0.0001], ["Si", 0.9954, 0.9984, 0.9982], ["Si", 0.163, 0.3314, 0.0], ["Si", 0.3291, 0.663, 0.0006], ["Si", 0.3342, 0.1694, 0.0006], ["Si", 0.4997, 0.4997, 0.9999], ["Si", 0.6624, 0.8283, 0.0004], ["Si", 0.5016, 0.0017, 0.0002], ["Si", 0.6628, 0.3315, 0.0], ["Si", 0.8311, 0.6624, 0.9988], ["Si", 0.8297, 0.1693, 0.0005], ["C", 0.1652, 0.6665, 0.0147], ["C", 0.3346, 0.0021, 0.0137], ["C", 0.163, 0.1639, 0.0129], ["C", 0.3321, 0.4976, 0.0134], ["C", 0.4974, 0.8319, 0.0134], ["C", 0.5, 0.335, 0.0145], ["C", 0.667, 0.6648, 0.014], ["C", 0.8301, 0.9997, 0.0126], ["C", 0.6649, 0.1675, 0.0146], ["C", 0.8325, 0.4981, 0.0131], ["C", 0.9992, 0.8325, 0.0117], ["C", 0.9986, 0.3331, 0.0144], ["Si", 0.1662, 0.6665, 0.0558], ["Si", 0.3338, 0.0005, 0.0554], ["Si", 0.1656, 0.1659, 0.055], ["Si", 0.3331, 0.4993, 0.0553], ["Si", 0.4994, 0.8331, 0.0553], ["Si", 0.5003, 0.3339, 0.0557], ["Si", 0.6668, 0.6659, 0.0554], ["Si", 0.8328, 0.0, 0.055], ["Si", 0.6663, 0.1669, 0.0558], ["Si", 0.833, 0.4995, 0.0552], ["Si", 0.9997, 0.8331, 0.0546], ["Si", 0.9997, 0.3333, 0.0557], ["C", 0.1667, 0.5, 0.0692], ["C", 0.3333, 0.8333, 0.0692], ["C", 0.1667, 1.0, 0.0692], ["C", 0.3333, 0.3333, 0.0692], ["C", 0.5, 0.6667, 0.0692], ["C", 0.5, 0.1667, 0.0692], ["C", 0.6667, 0.5, 0.0692], ["C", 0.8333, 0.8333, 0.0692], ["C", 0.6667, 1.0, 0.0692], ["C", 0.8333, 0.3333, 0.0692], ["C", 0.0, 0.6667, 0.0692], ["C", 0.0, 0.1667, 0.0692], ["Si", 0.1667, 0.5, 0.111], ["Si", 0.3333, 0.8333, 0.111], ["Si", 0.1667, 1.0, 0.111], ["Si", 0.3333, 0.3333, 0.111], ["Si", 0.5, 0.6667, 0.111], ["Si", 0.5, 0.1667, 0.111], ["Si", 0.6667, 0.5, 0.111], ["Si", 0.8333, 0.8333, 0.111], ["Si", 0.6667, 1.0, 0.111], ["Si", 0.8333, 0.3333, 0.111], ["Si", 0.0, 0.6667, 0.111], ["Si", 0.0, 0.1667, 0.111], ["C", 0.1667, 0.6667, 0.1249], ["C", 0.3333, 0.0, 0.1249], ["C", 0.1667, 0.1667, 0.1249], ["C", 0.3333, 0.5, 0.1249], ["C", 0.5, 0.8333, 0.1249], ["C", 0.5, 0.3333, 0.1249], ["C", 0.6667, 0.6667, 0.1249], ["C", 0.8333, 0.0, 0.1249], ["C", 0.6667, 0.1667, 0.1249], ["C", 0.8333, 0.5, 0.1249], ["C", 0.0, 0.8333, 0.1249], ["C", 0.0, 0.3333, 0.1249], ["Si", 0.1667, 0.6667, 0.1665], ["Si", 0.3333, 0.0, 0.1665], ["Si", 0.1667, 0.1667, 0.1665], ["Si", 0.3333, 0.5, 0.1665], ["Si", 0.5, 0.8333, 0.1665], ["Si", 0.5, 0.3333, 0.1665], ["Si", 0.6667, 0.6667, 0.1665], ["Si", 0.8333, 0.0, 0.1665], ["Si", 0.6667, 0.1667, 0.1665], ["Si", 0.8333, 0.5, 0.1665], ["Si", 0.0, 0.8333, 0.1665], ["Si", 0.0, 0.3333, 0.1665], ["C", 1.0, 0.5, 0.1802], ["C", 0.1667, 0.8333, 0.1802], ["C", 0.0, 0.0, 0.1802], ["C", 0.1667, 0.3333, 0.1802], ["C", 0.3333, 0.6667, 0.1802], ["C", 0.3333, 0.1667, 0.1802], ["C", 0.5, 0.5, 0.1802], ["C", 0.6667, 0.8333, 0.1802], ["C", 0.5, 1.0, 0.1802], ["C", 0.6667, 0.3333, 0.1802], ["C", 0.8333, 0.6667, 0.1802], ["C", 0.8333, 0.1667, 0.1802], ["Si", 1.0, 0.5, 0.222], ["Si", 0.1667, 0.8333, 0.222], ["Si", 0.0, 0.0, 0.222], ["Si", 0.1667, 0.3333, 0.222], ["Si", 0.3333, 0.6667, 0.222], ["Si", 0.3333, 0.1667, 0.222], ["Si", 0.5, 0.5, 0.222], ["Si", 0.6667, 0.8333, 0.222], ["Si", 0.5, 1.0, 0.222], ["Si", 0.6667, 0.3333, 0.222], ["Si", 0.8333, 0.6667, 0.222], ["Si", 0.8333, 0.1667, 0.222], ["C", 0.1667, 0.6667, 0.2359], ["C", 0.3333, 0.0, 0.2359], ["C", 0.1667, 0.1667, 0.2359], ["C", 0.3333, 0.5, 0.2359], ["C", 0.5, 0.8333, 0.2359], ["C", 0.5, 0.3333, 0.2359], ["C", 0.6667, 0.6667, 0.2359], ["C", 0.8333, 0.0, 0.2359], ["C", 0.6667, 0.1667, 0.2359], ["C", 0.8333, 0.5, 0.2359], ["C", 0.0, 0.8333, 0.2359], ["C", 0.0, 0.3333, 0.2359], ["H", 0.1667, 0.6667, 0.2594], ["H", 0.3333, 0.0, 0.2594], ["H", 0.1667, 0.1667, 0.2594], ["H", 0.3333, 0.5, 0.2594], ["H", 0.5, 0.8333, 0.2594], ["H", 0.5, 0.3333, 0.2594], ["H", 0.6667, 0.6667, 0.2594], ["H", 0.8333, 0.0, 0.2594], ["H", 0.6667, 0.1667, 0.2594], ["H", 0.8333, 0.5, 0.2594], ["H", 0.0, 0.8333, 0.2594], ["H", 0.0, 0.3333, 0.2594], ["O", 0.8344, 0.184, 0.6395], ["O", 0.5933, 0.4714, 0.746], ["O", 0.304, 0.102, 0.8533], ["O", 0.3263, 0.6603, 0.6398], ["O", 0.83, 0.8468, 0.9223], ["O", 0.8735, 0.1707, 0.8751], ["Ti", 0.1849, 0.9931, 0.6696], ["Ti", 0.4713, 0.3288, 0.9385], ["O", 0.1773, 0.1085, 0.6987], ["Ti", 0.5141, 0.6406, 0.6736], ["O", 0.0222, 0.3256, 0.6858], ["O", 0.8188, 0.6441, 0.9622], ["Ti", 0.9166, 0.3604, 0.8776], ["O", 0.0138, 0.7993, 0.689], ["O", 0.1435, 0.3296, 0.964], ["O", 0.259, 0.3165, 0.7567], ["O", 0.8021, 0.5804, 0.8359], ["Ti", 0.6438, 0.1564, 0.938], ["O", 0.4069, 0.7017, 0.8673], ["Ti", 0.1176, 0.6466, 0.8262], ["O", 0.2942, 0.1298, 0.6415], ["O", 0.6353, 0.7922, 0.7447], ["O", 0.735, 0.3435, 0.869], ["B", 0.9134, 0.9776, 0.9358], ["O", 0.8488, 0.627, 0.8919], ["Ti", 0.2123, 0.7088, 0.9405], ["O", 0.8262, 0.3542, 0.9208], ["O", 0.8663, 0.5137, 0.6887], ["O", 0.7082, 0.8539, 0.6397], ["O", 0.7418, 0.3172, 0.7681], ["Ti", 0.3301, 0.9771, 0.7335], ["O", 0.6521, 0.8041, 0.9648], ["O", 0.0731, 0.4111, 0.907], ["O", 0.67, 0.6523, 0.6938], ["O", 0.0008, 0.6091, 0.7903], ["O", 0.4524, 0.9303, 0.7498], ["O", 0.3383, 0.6066, 0.7599], ["O", 0.1668, 0.7785, 0.7404], ["O", 0.0023, 0.4901, 0.7342], ["O", 0.5302, 0.805, 0.8038], ["Ti", 0.004, 0.334, 0.9417], ["Ti", 0.8921, 0.1511, 0.702], ["O", 0.349, 0.1918, 0.9652], ["O", 0.6523, 0.3257, 0.9633], ["O", 0.4955, 0.3828, 0.8589], ["Ti", 0.8418, 0.5356, 0.9303], ["O", 0.6925, 0.0543, 0.9122], ["B", 0.4268, 0.7219, 0.8968], ["O", 0.4871, 0.2755, 0.7994], ["O", 0.9642, 0.8771, 0.7986], ["O", 0.5081, 0.5003, 0.9633], ["O", 0.1804, 0.3525, 0.6383], ["O", 0.0096, 0.4712, 0.8469], ["Ti", 0.7993, 0.7386, 0.8254], ["Ti", 0.4893, 0.7902, 0.7645], ["O", 0.5234, 0.0199, 0.9642], ["O", 0.3396, 0.5047, 0.6873], ["Ti", 0.151, 0.1462, 0.7377], ["Ti", 0.6876, 0.4788, 0.8684], ["O", 0.1803, 0.842, 0.641], ["Ti", 0.1275, 0.9757, 0.8266], ["O", 0.9748, 0.986, 0.6399], ["O", 0.2594, 0.6219, 0.8156], ["O", 0.0037, 0.4795, 0.6407], ["O", 0.6404, 0.4902, 0.918], ["O", 0.3314, 0.2753, 0.9106], ["O", 0.6897, 0.3335, 0.6413], ["B", 0.8275, 0.0991, 0.9011], ["O", 0.7547, 0.2008, 0.6958], ["Ti", 0.3638, 0.8306, 0.6658], ["O", 0.9734, 0.1301, 0.736], ["Ti", 0.9376, 0.4333, 0.7704], ["O", 0.4394, 0.1718, 0.7376], ["O", 0.5203, 0.688, 0.9114], ["O", 0.0403, 0.6616, 0.9196], ["O", 0.9747, 0.8731, 0.8544], ["O", 0.6985, 0.6668, 0.7903], ["O", 0.1861, 0.86, 0.8068], ["Ti", 0.5682, 0.3085, 0.7625], ["O", 0.8954, 0.7147, 0.7456], ["O", 0.4825, 0.9722, 0.6397], ["O", 0.1863, 0.6506, 0.686], ["O", 0.9328, 0.1025, 0.9208], ["O", 0.1955, 0.8352, 0.9645], ["Ti", 0.8338, 0.6576, 0.6777], ["O", 0.1448, 0.7563, 0.8611], ["Ti", 0.6527, 0.6876, 0.9356], ["Ti", 0.329, 0.1206, 0.8935], ["O", 0.8444, 0.9848, 0.6816], ["O", 0.0531, 0.369, 0.785], ["O", 0.492, 0.8005, 0.6843], ["O", 0.5006, 0.176, 0.9163], ["O", 0.3726, 0.4627, 0.8152], ["Ti", 0.3758, 0.2852, 0.8272], ["O", 0.1709, 0.9592, 0.9054], ["O", 0.825, 0.1918, 0.9644], ["O", 0.833, 0.6651, 0.6386], ["O", 0.3492, 0.7735, 0.9118], ["O", 0.9826, 0.9965, 0.9621], ["Ti", 0.8291, 0.3276, 0.6638], ["O", 0.3178, 0.9541, 0.6912], ["O", 0.0108, 0.502, 0.9636], ["O", 0.1847, 0.158, 0.8138], ["O", 0.1713, 0.9997, 0.7552], ["B", 0.8404, 0.9462, 0.6534], ["Ti", 0.2489, 0.4454, 0.7821], ["Ti", 0.1801, 0.4739, 0.6664], ["O", 0.3101, 0.6502, 0.965], ["Ti", 0.4602, 0.6633, 0.8317], ["O", 0.5138, 0.5413, 0.6399], ["Ti", 0.0551, 0.649, 0.7108], ["Ti", 0.0386, 0.7902, 0.8856], ["O", 0.641, 0.7048, 0.8464], ["Ti", 0.0513, 0.8039, 0.7722], ["Ti", 0.7044, 0.6656, 0.7514]]}, "definitions": "The barrier for holes is the channel's valence edge less the insulator's, and that for electrons is the insulator's conduction edge less the channel's. By our own rule, the glass's valence edge passes over one filled level for every 20 anions, which in oxides usually puts it 0.2 to 0.7 eV under the highest, and with nitrogen can put it further. Its conduction edge passes over up to as many empty levels that are spread over fewer than ten atoms.", "run_times": ["r²SCAN and HSE06 on the channel's crystal (8 atoms): 8 s on 16 vCPUs (Intel Xeon).", "melt, quench and vibrations of the glass with PET-MAD, 6 runs (106 atoms): 2,119 to 2,227 s each on 4 vCPUs (AMD EPYC).", "r²SCAN relaxation of the glass in the DFT code, 6 runs (106 atoms): 169 to 763 s each on 16 vCPUs (AMD EPYC, Intel Xeon).", "levels of the glass in the DFT code, once with HSE06 and twice with dielectric-dependent PBE0, 6 runs (106 atoms): 281 to 658 s each on 16 vCPUs (AMD EPYC, Intel Xeon).", "melt and quench of the insulator on the channel with PET-MAD, 10 runs (283 atoms): 676 to 2,225 s each on 16 vCPUs (AMD EPYC, Intel Xeon).", "r²SCAN relaxation of the stack in the DFT code, 10 runs (379 atoms): 234 to 877 s each on 16 vCPUs (AMD EPYC, Intel Xeon)."]}